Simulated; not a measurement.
{"material": "amorphous SiO₂/largely crystalline HfO₂ with an oxide layer of 75% Rb and 25% Ge", "family": "dipole layers between amorphous silica and largely crystalline hafnia", "design": {"dopant": "Rb", "codopant": "Ge", "share": 25}, "added_cations_1e14_per_cm2": {"Ge": 1.81, "Rb": 5.44}, "method": "Learned potentials made this structure. NEP89 quenched the two films, and PET-MAD relaxed them, and then, with every mass set to 25 u, melted the middle of the stack at 5000 K, held it at 3200 K for 4.5 ps, cooled it to 1400 K in 9 ps and then to 100 K, and relaxed it. r²SCAN at 500 eV (PAW, Γ point, dipole correction) then relaxed it for up to 12 steps, towards 0.12 eV/Å. Atoms tagged 0 stayed where the potentials put them, and those tagged 2 moved as one body. The undoped stacks' and crystalline oxides' values were calculated beforehand in the DFT code, with the same PAW files. A threshold shift is the vacuum step of a blank, which is the same stack with a layer of HfO₂, less this stack's.", "check_against_measurements": "This method missed its check: for six elements, differences between mean shifts were 0.32 V off, where 0.25 was allowed and predicting no change gives 0.44. That supports a large change's direction, and not its size. The other quantities are unchecked. No measured shift was compared for Ge. No measured shift was compared for Rb.", "limits": "There is no silicon channel, gate metal or fixed charge, and the layer was put at the interface by hand. The potentials have no explicit long-range electrostatics. PET-MAD's energies favour large dipoles more than r²SCAN's do, so it probably exaggerates differences between layers. The slab's free faces can set its gap. The melt's height is fixed by an assumed volume for each oxide, which the added thickness mostly repeats.", "note": "This is one small glass. Its step scatters from glass to glass by 0.6 to 1.2 V, depending on the layer, so only the mean of many is a prediction. A state's shares are as the DFT code divides it among the atoms, and another division would give other shares.", "zero_of_the_shifts": "The blank only adds HfO₂ to HfO₂, which should shift nothing, yet its vacuum step lies 0.26 ± 0.05 V from that of the stack with no layer, for an unknown cause. So the zero of these shifts is unsure by about that much, and those from the blank were mostly more negative than the measured ones.", "threshold_shift_of_all_cells_V": {"mean": -1.638, "standard_error": 0.102, "cells": 123, "mean_from_the_stack_with_no_layer": -1.373}, "r2SCAN": {"vacuum_step_hafnia_less_silica_eV": -0.032, "slab_gap_eV": 3.382, "highest_filled_state_shares": {"O": 0.96, "Si": 0.0, "Hf": 0.02, "Ge": 0.01, "Rb": 0.01}, "lowest_empty_state_shares": {"O": 0.63, "Si": 0.17, "Hf": 0.04, "Ge": 0.01, "Rb": 0.15}, "threshold_shift_V": -1.245, "largest_force_left_eV_per_angstrom": 0.059, "dopants": {"Ge": {"effective_coordination_number": 3.92, "oxygen_bond_angstrom": 1.774, "share_of_its_oxygens_on_Si": 0.0, "share_of_its_oxygens_on_Hf": 0.88}, "Rb": {"effective_coordination_number": 4.65, "oxygen_bond_angstrom": 2.892, "share_of_its_oxygens_on_Si": 0.48, "share_of_its_oxygens_on_Hf": 0.56}}, "Si_O_Si_bridges": 47, "oxygens_on_one_Si": 3, "O_O_bonds": 0}, "structure_from_the_learned_potentials": {"cell_angstrom": [10.5, 10.5, 29.0], "elements": "O O O O O O Si O Si Si Si O O O O O Si Si Si O O O O O O Si Si Si O O O Si O O O O Si O O O O Si O O O O Si Si O O Si Si O O Si O O O O O Si Si Si Si O O O Si O O O Si O O Hf O O Hf Hf Hf O O O Hf O O O O Hf O O O Hf O O Hf O O O O Hf O Hf O O Hf O O O O O O Hf Hf Hf O Hf Hf O O O Hf Hf O Hf O O O Hf O Hf O O O O O O O O Hf Hf O O Hf O O Ge Rb O Ge Rb Rb Rb Rb O Rb O O O", "tags": "010001100100101110101101100111011110100001101111011100001100000110101010222211121121122122122121222111221222211122111111122211121211212121222211111111111111111", "positions_angstrom": [[2.609, 7.785, 8.06], [0.155, 6.942, 10.003], [5.663, 5.964, 8.277], [4.306, 8.141, 6.111], [8.296, 1.01, 5.948], [7.918, 0.335, 12.08], [9.236, 1.34, 12.136], [8.242, 5.737, 7.272], [5.286, 4.387, 8.21], [9.859, 4.201, 11.404], [10.488, 8.053, 6.226], [6.395, 3.799, 7.201], [3.229, 3.0, 11.272], [2.153, 3.563, 5.492], [5.303, 3.759, 9.754], [0.996, 9.634, 9.457], [2.33, 4.33, 11.155], [8.825, 5.439, 5.785], [1.232, 7.987, 9.085], [3.838, 4.085, 7.548], [4.679, 1.222, 9.761], [3.258, 5.563, 11.636], [0.274, 1.742, 5.781], [5.478, 2.179, 12.064], [8.864, 8.462, 11.155], [6.728, 1.001, 6.278], [0.624, 3.317, 6.026], [5.027, 8.681, 11.973], [7.844, 6.808, 9.543], [10.054, 0.844, 10.817], [6.477, 1.127, 7.906], [5.716, 0.237, 9.009], [0.916, 4.238, 12.014], [6.789, 9.932, 9.969], [6.608, 8.605, 12.334], [6.797, 8.0, 7.296], [0.837, 3.385, 9.072], [1.538, 8.068, 5.708], [9.853, 0.628, 7.976], [2.889, 5.972, 6.036], [6.051, 10.086, 5.854], [3.414, 7.142, 11.282], [1.28, 1.837, 9.271], [4.785, 4.361, 5.132], [4.58, 10.208, 11.949], [1.935, 4.447, 9.612], [4.817, 0.959, 13.075], [0.27, 0.546, 9.324], [9.567, 6.902, 5.488], [9.962, 3.714, 9.875], [7.578, 9.437, 11.289], [9.15, 6.962, 10.491], [9.976, 4.324, 5.456], [4.895, 9.647, 8.176], [7.15, 6.618, 8.089], [6.222, 2.207, 5.294], [3.85, 7.829, 12.791], [2.219, 7.833, 10.552], [7.487, 4.775, 5.022], [0.604, 3.731, 7.58], [3.409, 4.463, 6.014], [5.507, 8.925, 6.858], [6.265, 3.812, 5.581], [4.69, 2.544, 10.68], [4.839, 7.694, 10.656], [0.049, 7.833, 7.877], [9.625, 0.989, 13.673], [2.859, 7.511, 6.476], [9.072, 5.629, 11.54], [9.984, 9.557, 5.876], [9.021, 2.984, 12.133], [9.77, 0.587, 6.369], [8.955, 3.683, 21.964], [1.962, 8.934, 21.97], [7.205, 10.348, 22.449], [3.705, 1.288, 23.978], [0.217, 4.853, 20.328], [3.96, 0.93, 18.415], [5.657, 3.301, 19.869], [5.457, 2.435, 23.552], [1.63, 7.294, 18.725], [7.327, 2.24, 20.153], [3.71, 8.979, 23.929], [8.848, 8.778, 19.905], [5.78, 4.448, 18.147], [1.958, 6.212, 22.161], [7.208, 6.539, 23.973], [0.174, 9.685, 20.232], [7.207, 5.098, 22.448], [1.958, 3.684, 21.966], [3.421, 1.272, 13.69], [5.46, 3.681, 21.965], [3.706, 10.347, 22.452], [7.115, 4.808, 20.336], [8.957, 8.932, 21.967], [7.173, 6.1, 18.76], [0.208, 6.539, 23.975], [5.455, 0.961, 22.163], [7.207, 1.289, 23.974], [3.729, 5.526, 16.807], [1.934, 3.469, 19.912], [8.937, 4.643, 18.29], [8.956, 2.436, 23.549], [3.708, 3.73, 23.923], [5.295, 7.03, 18.505], [1.959, 7.683, 23.553], [1.957, 0.962, 22.162], [0.206, 1.29, 23.976], [3.709, 6.537, 23.974], [3.574, 2.565, 17.088], [7.079, 7.614, 20.128], [3.712, 4.896, 20.26], [0.207, 10.349, 22.451], [3.707, 5.098, 22.447], [0.12, 5.878, 18.368], [5.763, 1.924, 18.278], [7.874, 0.094, 14.556], [3.405, 6.167, 18.744], [8.919, 1.916, 18.246], [7.673, 0.849, 16.249], [5.43, 3.905, 15.232], [5.458, 7.684, 23.549], [1.957, 2.435, 23.551], [0.206, 8.98, 23.927], [5.377, 8.682, 19.808], [1.784, 4.664, 18.299], [5.42, 9.921, 18.185], [8.957, 0.959, 22.161], [2.072, 9.056, 19.745], [5.455, 8.933, 21.964], [7.353, 0.768, 18.386], [7.281, 10.121, 20.184], [5.458, 6.21, 22.159], [8.64, 9.298, 17.878], [7.204, 8.981, 23.924], [2.402, 10.173, 18.111], [7.207, 3.732, 23.925], [3.606, 7.734, 20.12], [0.204, 3.731, 23.922], [0.207, 5.099, 22.448], [8.958, 7.684, 23.552], [8.958, 6.211, 22.161], [3.701, 2.353, 19.851], [9.119, 3.225, 19.777], [10.199, 6.98, 16.656], [7.454, 6.822, 16.833], [8.754, 7.959, 16.632], [8.052, 3.631, 15.982], [3.783, 10.232, 20.3], [4.643, 3.996, 16.746], [2.381, 3.478, 14.68], [5.019, 8.037, 15.94], [6.184, 4.938, 12.899], [1.682, 9.983, 12.512], [5.987, 0.391, 14.039], [0.287, 0.677, 16.922], [9.207, 6.98, 19.237], [0.426, 2.271, 19.825], [8.476, 8.81, 15.092]]}, "structure_after_r2SCAN": {"cell_angstrom": [10.5, 10.5, 29.0], "elements": "O O O O O O Si O Si Si Si O O O O O Si Si Si O O O O O O Si Si Si O O O Si O O O O Si O O O O Si O O O O Si Si O O Si Si O O Si O O O O O Si Si Si Si O O O Si O O O Si O O Hf O O Hf Hf Hf O O O Hf O O O O Hf O O O Hf O O Hf O O O O Hf O Hf O O Hf O O O O O O Hf Hf Hf O Hf Hf O O O Hf Hf O Hf O O O Hf O Hf O O O O O O O O Hf Hf O O Hf O O Ge Rb O Ge Rb Rb Rb Rb O Rb O O O", "tags": "010001100100101110101101100111011110100001101111011100001100000110101010222211121121122122122121222111221222211122111111122211121211212121222211111111111111111", "positions_angstrom": [[2.609, 7.785, 8.06], [0.173, 7.0, 10.007], [5.663, 5.964, 8.277], [4.306, 8.141, 6.111], [8.296, 1.01, 5.948], [8.049, 0.424, 12.071], [9.347, 1.451, 12.024], [8.242, 5.737, 7.272], [5.286, 4.387, 8.21], [9.919, 4.288, 11.366], [10.488, 8.053, 6.226], [6.395, 3.799, 7.201], [3.275, 3.051, 11.31], [2.153, 3.563, 5.492], [5.321, 3.755, 9.737], [1.06, 9.67, 9.382], [2.398, 4.398, 11.148], [8.825, 5.439, 5.785], [1.249, 8.02, 9.088], [3.838, 4.085, 7.548], [4.683, 1.22, 9.806], [3.335, 5.647, 11.585], [0.274, 1.742, 5.781], [5.57, 2.268, 12.064], [8.854, 8.513, 11.135], [6.728, 1.001, 6.278], [0.624, 3.317, 6.026], [5.053, 8.794, 12.058], [7.856, 6.82, 9.532], [10.128, 0.915, 10.723], [6.477, 1.127, 7.906], [5.711, 0.244, 9.025], [0.969, 4.34, 11.983], [6.78, 9.998, 10.028], [6.641, 8.697, 12.397], [6.797, 8.0, 7.296], [0.921, 3.414, 9.062], [1.538, 8.068, 5.708], [9.853, 0.628, 7.976], [2.889, 5.972, 6.036], [6.051, 10.086, 5.854], [3.45, 7.251, 11.296], [1.366, 1.86, 9.198], [4.785, 4.361, 5.132], [4.65, 10.33, 12.181], [2.031, 4.466, 9.59], [5.014, 1.128, 13.22], [0.344, 0.58, 9.272], [9.567, 6.902, 5.488], [10.053, 3.793, 9.844], [7.606, 9.523, 11.344], [9.163, 7.027, 10.478], [9.976, 4.324, 5.456], [4.895, 9.647, 8.176], [7.15, 6.618, 8.089], [6.222, 2.207, 5.294], [3.848, 7.917, 12.808], [2.242, 7.886, 10.544], [7.487, 4.775, 5.022], [0.604, 3.731, 7.58], [3.409, 4.463, 6.014], [5.507, 8.925, 6.858], [6.265, 3.812, 5.581], [4.723, 2.562, 10.707], [4.864, 7.868, 10.694], [0.049, 7.833, 7.877], [9.907, 1.223, 13.512], [2.859, 7.511, 6.476], [9.113, 5.7, 11.524], [9.984, 9.557, 5.876], [9.026, 3.076, 12.015], [9.77, 0.587, 6.369], [9.742, 4.365, 21.9], [2.749, 9.616, 21.907], [7.992, 11.03, 22.386], [4.492, 1.97, 23.914], [1.005, 5.541, 20.252], [4.719, 1.577, 18.368], [6.414, 3.958, 19.821], [6.244, 3.117, 23.488], [2.387, 7.97, 18.684], [8.094, 2.891, 20.078], [4.498, 9.661, 23.866], [9.626, 9.446, 19.857], [6.546, 5.095, 18.08], [2.746, 6.894, 22.098], [7.995, 7.221, 23.91], [0.95, 10.355, 20.156], [7.994, 5.78, 22.384], [2.745, 4.366, 21.903], [3.675, 1.515, 13.926], [6.247, 4.363, 21.902], [4.494, 11.029, 22.389], [7.906, 5.443, 20.271], [9.744, 9.614, 21.904], [7.954, 6.761, 18.742], [0.996, 7.22, 23.912], [6.243, 1.643, 22.1], [7.995, 1.971, 23.91], [4.508, 6.203, 16.75], [2.706, 4.145, 19.854], [9.734, 5.299, 18.221], [9.743, 3.118, 23.485], [4.496, 4.412, 23.86], [6.079, 7.685, 18.482], [2.746, 8.365, 23.49], [2.745, 1.644, 22.099], [0.994, 1.972, 23.912], [4.496, 7.219, 23.91], [4.294, 3.235, 17.064], [7.869, 8.281, 20.092], [4.501, 5.565, 20.194], [0.994, 11.031, 22.388], [4.495, 5.78, 22.384], [0.899, 6.547, 18.311], [6.501, 2.592, 18.227], [8.228, 0.557, 14.594], [4.177, 6.844, 18.701], [9.663, 2.577, 18.146], [8.239, 1.478, 16.191], [6.084, 4.482, 15.164], [6.245, 8.366, 23.486], [2.744, 3.117, 23.488], [0.994, 9.662, 23.863], [6.16, 9.343, 19.762], [2.57, 5.35, 18.235], [6.195, 10.574, 18.128], [9.744, 1.641, 22.098], [2.841, 9.724, 19.691], [6.243, 9.614, 21.901], [8.087, 1.438, 18.354], [8.063, 10.784, 20.126], [6.245, 6.892, 22.095], [9.379, 9.945, 17.808], [7.992, 9.663, 23.86], [3.167, 10.827, 18.041], [7.994, 4.414, 23.862], [4.379, 8.406, 20.059], [0.992, 4.413, 23.859], [0.994, 5.781, 22.385], [9.745, 8.366, 23.489], [9.745, 6.893, 22.098], [4.457, 3.02, 19.799], [9.885, 3.885, 19.705], [10.971, 7.682, 16.574], [8.214, 7.397, 16.81], [9.473, 8.573, 16.612], [8.716, 4.308, 15.948], [4.564, 10.904, 20.228], [5.373, 4.647, 16.716], [3.052, 4.002, 14.735], [5.796, 8.547, 15.885], [6.404, 5.104, 12.652], [1.8, 10.14, 12.92], [6.273, 0.647, 14.117], [1.032, 1.274, 16.848], [9.978, 7.658, 19.15], [1.197, 2.951, 19.747], [8.997, 9.346, 15.079]]}, "run_times": ["melt and quench of 2 cells with the learned potential PET-MAD, 64 runs (159 atoms): 2,054 to 6,371 s each on 4 vCPUs (AMD EPYC, Intel Xeon).", "r²SCAN relaxation, 125 runs (159 atoms): 105 to 773 s each on 16 vCPUs (AMD EPYC, Intel Xeon).", "HSE06 single point, 4 runs (159 atoms): 440 to 1,208 s each on 16 vCPUs (AMD EPYC, Intel Xeon)."]}